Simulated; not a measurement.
{"formula": "CoB", "space_group": "Cmcm", "property": "magnetic moments under pressure", "method": {"name": "r²SCAN, from cells of slightly less and more volume with the shape and atoms relaxed, at 0 K", "program": "dft", "known_error": "In our tests of r²SCAN on three strongly magnetic metals, the net moment's fall with pressure was within 12% of the measured one in two of them, but three times too small in YFe₂, and in 29 crystals whose d ln m/d ln V was 1 or more, another meta-GGA found no magnetic order in half, and typically differed by a factor of two in the rest."}, "notes": ["The remaining notes are on the crystal's structure and ground state.", "r²SCAN puts the magnetic metals Cr, Fe and Co too low in energy beside many of their compounds, so one that has been made can seem unstable, most of all where that element is among its competing phases."], "caution": "The crystal's structure or ground state is in some doubt; see the notes after the results.", "values": {"log_moment_slope_with_log_volume": null, "hydrostatic_bulk_modulus_GPa": 296}, "structure": {"cell": {"a": 2.843, "b": 7.128, "c": 3.014}, "sites": [["Co", "4c", 0, 0.1387, 0.25], ["B", "4c", 0, 0.4269, 0.25]], "relaxed_in": "r²SCAN", "starting_structure": "a calculated one from the Alexandria database"}, "ground_state": {"method": "r²SCAN", "program": "dft", "energy_above_hull_meV_per_atom": 20, "magnetic_order": "antiferromagnetic", "kind_of_order_is_decided_in_this_method": false}, "notes_on_the_results": {"notes": ["With 2% less and more volume (steps of 0.02 in ln V), and the shape and atoms relaxed, in the same magnetic order, the pressure changes by +6.09 and −5.75 GPa, which is a bulk modulus of 296 GPa. Each 1% of volume changes a by 0.43%, b by 0.27% and c by 0.30%.", "The moments are lost when squeezed, so no slope is given. From the squeezed cell to the stretched one, the integral of the spin density's size is 0.000, 0.134 and 0.176 μB per atom.", "The remaining notes are on the crystal's structure and ground state.", "The crystal lies 20 meV per atom above another structure of this formula, a measured one (COD 9008945) in space group Pnma.", "The magnetic order is undecided, since the lowest states are too close to rank with confidence. DFT often gives a metal weak moments that the real one lacks, so this one's may not be real."]}, "run_times": {"this_property": ["r²SCAN relaxation in a fixed cell, 11 runs (8 atoms, 1,386 k-points, spin-polarised): from 12 s (1 step) to 28 s (3 steps) on 16 vCPUs (AMD EPYC), summing to 3.7 min."]}}